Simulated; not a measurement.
{"formula": "CuNbO3", "space_group": "P2_1/c", "property": "vacancy", "of": {"defect": "Cu vacancy", "charge": 0}, "method": {"name": "r²SCAN supercell, relaxed in a fixed cell", "program": "dft", "known_error": "In 25 pure metals the vacancy's energy was 0.3 eV from the measured one on average and up to 1.1 eV off, and five vacancies other than O's in compounds with a gap were 0.2 to 1.1 eV too low; no alloy or metallic compound was checked, and of magnetic compounds only two oxides, whose O vacancies were 0.3 and 0.9 eV too high."}, "notes": ["It is in a supercell of 80 atoms that repeats every 10.2 Å.", "This functional tends to spread holes that may really be localised, with a distortion and a deep level, and no starting structure was made to localise one.", "Only the neutral defect was calculated, though in a crystal with a gap a charged one may cost less.", "The remaining notes are on the crystal's structure and ground state.", "A real form can lie above another if it is made at high pressure or temperature. DFT can also misrank two forms, as r²SCAN puts rutile above anatase, and hcp Co above bcc.", "r²SCAN binds monovalent Cu in oxides too weakly against divalent Cu and the metal, by about 0.1 eV for each Cu atom in our test against measurement. So it makes Cu₂O unstable against CuO and Cu, though the real one is stable.", "r²SCAN puts Cu's and Ag's filled d levels too high, so such a compound's gap is typically 0.8 to 1.5 eV too narrow, and can close."], "caution": "The crystal's structure or ground state is in some doubt; see the notes after the results.", "structure": {"cell": {"a": 5.65, "b": 5.115, "c": 7.685, "beta": 95.35}, "sites": [["Cu", "4e", 0.2403, 0.2303, 0.0025], ["Nb", "4e", 0.2584, 0.732, 0.2815], ["O", "4e", 0.0527, 0.0646, 0.8079], ["O", "4e", 0.247, 0.6215, 0.0056], ["O", "4e", 0.437, 0.0549, 0.1917]], "relaxed_in": "r²SCAN", "starting_structure": "a measured one from the Crystallography Open Database"}, "values": {"formation_energy_with_its_atom_put_in_its_element_eV": -0.26, "the_same_with_no_atom_moved_eV": 0.22, "element_as": "fcc Cu (space group Fm-3m)", "change_of_net_moment_muB": 1.0}, "ground_state": {"method": "r²SCAN", "program": "dft", "energy_above_hull_meV_per_atom": 73, "magnetic_order": "none"}, "notes_on_the_results": {"notes": ["A magnetic order or a slight distortion makes its Cu atoms unlike, and this is the cheapest that was calculated. Since its energy is below zero, the perfect crystal would give up some Cu to the element.", "Relaxing moves the nearest atoms: 3 O by 0.08 Å outwards on average.", "The crystal's gap in r²SCAN is 0.83 eV, and the vacancy leaves 1.0 holes in the valence band or near it.", "A learned potential (PET-OMat) gave DFT its first guesses, and found no other low minimum by pushing the atoms around this vacancy. Also relaxed: another Cu, at the same energy (its largest move is O's 0.12 Å).", "The remaining notes are on the crystal's structure and ground state.", "The crystal's relaxation began in space group Pc with 20 atoms in the primitive cell, and ended within 0.03 Å of the higher symmetry of space group P2_1/c.", "Another structure of this formula, a measured one (COD 1530352) in space group C2/m, lies 41 meV per atom below the crystal."]}, "run_times": {"this_property": ["The learned potential PET-OMat, relaxations of a supercell with a vacancy (79 atoms, 2 defect positions): 85 s on 16 vCPUs (AMD EPYC).", "r²SCAN relaxation in a fixed cell, 5 runs (16 k-points): from 67 s (79 atoms, 5 steps) to 2.1 min (79 atoms, spin-polarised, 3 steps) on 16 vCPUs (AMD EPYC), summing to 7.6 min.", "r²SCAN single point, 9 runs: from 25 s (20 atoms, 192 k-points) to 6.7 min (79 atoms, 48 k-points, spin-polarised) on 16 vCPUs (AMD EPYC), summing to 25 min.", "r²SCAN single point (20 atoms, 64 k-points): 23 s on 4 vCPUs (AMD EPYC).", "Together these used 9.2 vCPU-hours.", "Its runs, timed or not, include those on the perfect crystal, but not any shared ones behind its element's energy."]}}